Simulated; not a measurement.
{"material": "amorphous Si₇₉Ba₂₁ oxynitride with 61% N", "family": "silicate glasses and oxynitrides", "design": {"base": "Si", "second": "Ba", "second_percent": 21, "third": null, "third_percent": 0, "fourth": null, "fourth_percent": 0, "nitrogen": 61}, "nominal_atomic_percent": {"Ba": 8.85, "N": 35.28, "O": 22.56, "Si": 33.31}, "method": "One cell of this glass, which learned potentials quenched from the melt and DFT then relaxed. One cell's values scatter about the glass's. Springs kept the hot anions from pairing. So fast a quench leaves more disorder than a real glass has, and the composition may really crystallise or unmix. VASP then calculated the cells in r²SCAN+rVV10 at one k-point, without spin. A cell counts as relaxed if no force is over 0.15 eV/Å. A learned potential proposes how the ions follow a strain or a field, and directions in which it slides are pinned. That can leave one cell's modulus a fifth too high. The moduli are Voigt's averages, an upper bound. Neighbours are counted within 1.32 times the cation's usual distance to its three nearest anions, and their means are over the cations. The mean bond length averages each kind of bond's median. The formation energy is from the elements' crystals and molecules, whose runs had their own cutoff and k-meshes, with no correction. The electrons' responses are plain r²SCAN's. The spectrum is of independent electrons on a finer mesh, with the empty bands raised by HSE06's shift. Tauc's line is fitted where α is 30,000 to 200,000 per cm, and no gap is given where it ends well below the cells' lowest transitions. The index is at 633 nm, from ε∞ in a finite field, with that spectrum's dispersion.", "check_against_measurements": {"summary": "Against measurements on dense films and bulk glasses of oxides and oxynitrides, this method's mean error, and its root-mean-square error in a change, were: density 1% low and 5% (45 cases); Young's modulus 18% low and 21% (29 cases); index 1% high and 3% (34 cases); dielectric constant κ 3% low and 37% (76 cases); Tauc gap 13% low and 23% (31 cases, and 1 with no value). Over amorphous materials of all sorts, they were 1% high and 2% for 50 bond lengths, and 1% high and 13% for 53 coordination numbers. No formation energy or thermal conductivity was compared.", "properties": {"density": {"bar": "met", "least_change_taken_as_resolved": "12%"}, "Young's modulus": {"bar": "missed, with an error in a change of 21% (23% among films), against a bar of 11% and 64% for predicting no change", "least_change_taken_as_resolved": "26%"}, "refractive index": {"bar": "missed, with an error in a change of 4.1% among films, against a bar of 3.5% and 19% for predicting no change", "least_change_taken_as_resolved": "7%"}, "dielectric constant κ": {"bar": "missed, with an error in a change of 37% (45% among films), against a bar of 15% and 90% for predicting no change", "least_change_taken_as_resolved": "45%"}, "Tauc gap": {"bar": "missed, with an error in a change of 23%, against a bar of 9% and 39% for predicting no change", "least_change_taken_as_resolved": "26%"}, "mean bond length": {"bar": "missed, with an error in a change of 2.7% among films, against a bar of 2% and 22% for predicting no change", "least_change_taken_as_resolved": "4%"}, "mean coordination number": {"bar": "missed, with an error in a change of 13% (15% among films), against a bar of 10% and 69% for predicting no change", "least_change_taken_as_resolved": "17%"}}}, "atoms_in_the_cell": {"Ba": 9, "N": 36, "O": 23, "Si": 34}, "density_g_per_cm3": 3.527, "youngs_modulus_gpa": 112.947, "mean_coordination": 4.605, "mean_bond_length_angstrom": 2.058, "formation_energy_ev_per_atom": -1.85, "static_dielectric_constant": 9.254, "refractive_index": 1.845, "tauc_gap_ev": 4.757, "bulk_modulus_gpa": 78.757, "shear_modulus_gpa": 44.785, "electronic_dielectric_constant": 3.316, "hse06_gap_between_levels_at_gamma_ev": 4.074, "failures": [], "structure_from_the_learned_potential": {"cubic_cell_side_angstrom": 11.325, "positions_angstrom": {"Ba": [[0.695, 5.932, 3.371], [10.832, 10.363, 1.345], [2.078, 3.597, 8.684], [7.878, 1.871, 0.429], [2.528, 0.787, 11.209], [10.514, 5.784, 10.597], [7.626, 10.488, 7.88], [5.279, 0.737, 3.763], [8.109, 6.896, 5.761]], "N": [[7.977, 4.488, 0.938], [3.241, 7.725, 1.47], [10.422, 6.116, 7.886], [3.738, 4.074, 4.126], [4.269, 5.06, 1.664], [0.842, 6.917, 5.742], [0.883, 3.26, 3.15], [4.742, 7.255, 8.238], [8.338, 8.781, 1.371], [3.102, 8.992, 9.924], [4.803, 10.005, 8.05], [2.074, 9.894, 1.279], [6.73, 8.708, 3.404], [2.786, 1.356, 4.052], [6.677, 2.816, 8.837], [5.254, 6.712, 3.743], [6.179, 8.925, 10.267], [0.296, 9.717, 5.577], [9.195, 3.809, 3.587], [9.317, 9.081, 6.409], [4.112, 9.624, 3.451], [0.437, 8.534, 8.138], [9.979, 8.017, 3.784], [2.993, 8.366, 6.284], [6.321, 5.294, 10.072], [3.531, 11.241, 6.322], [10.314, 2.129, 5.141], [8.835, 1.21, 9.414], [7.392, 0.088, 2.242], [8.017, 2.31, 6.782], [9.952, 1.425, 2.432], [8.073, 6.341, 2.934], [9.065, 10.437, 3.831], [3.83, 6.374, 10.64], [6.135, 6.963, 1.046], [1.993, 6.618, 8.311]], "O": [[5.01, 3.08, 11.124], [5.652, 1.071, 7.116], [9.03, 4.476, 6.072], [4.489, 4.44, 8.8], [3.425, 2.574, 1.885], [2.418, 3.699, 11.144], [10.42, 6.799, 1.459], [9.346, 3.867, 8.642], [5.466, 9.073, 5.665], [3.608, 1.201, 8.929], [1.09, 7.913, 10.766], [0.133, 3.831, 6.824], [6.422, 4.32, 3.25], [1.755, 8.442, 3.697], [7.826, 1.727, 4.342], [10.346, 10.733, 8.166], [3.614, 5.456, 6.453], [8.139, 6.967, 10.884], [0.045, 0.514, 10.42], [5.611, 3.654, 6.224], [3.25, 2.706, 6.396], [10.973, 1.845, 8.071], [1.233, 1.269, 6.361]], "Si": [[10.44, 0.72, 9.14], [0.467, 6.922, 7.36], [1.707, 8.109, 9.217], [10.003, 9.337, 4.819], [10.806, 9.544, 7.143], [10.628, 2.658, 3.411], [8.662, 0.72, 3.299], [4.038, 4.013, 5.807], [10.07, 4.621, 7.328], [2.448, 8.602, 0.202], [6.37, 2.534, 7.142], [4.837, 6.001, 9.428], [8.006, 4.621, 2.656], [2.502, 2.805, 3.301], [4.12, 9.625, 6.477], [5.173, 8.552, 4.11], [1.46, 8.428, 5.33], [7.194, 5.707, 0.118], [8.769, 2.913, 5.212], [9.304, 7.472, 2.373], [4.77, 8.78, 9.293], [4.321, 0.339, 7.822], [7.814, 9.842, 2.698], [3.328, 6.895, 7.221], [2.834, 9.038, 2.579], [5.655, 3.757, 9.761], [7.156, 8.221, 0.1], [4.895, 5.023, 3.265], [11.278, 2.2, 6.5], [2.67, 1.238, 5.662], [3.719, 3.727, 0.728], [4.32, 6.574, 0.854], [8.388, 2.53, 8.482], [6.607, 7.144, 2.741]]}}, "structure_relaxed_by_dft": {"cubic_cell_side_angstrom": 11.298, "positions_angstrom": {"Ba": [[0.752, 5.943, 3.322], [10.799, 10.417, 1.352], [2.055, 3.529, 8.661], [7.684, 1.865, 0.427], [2.586, 0.752, 11.158], [10.551, 5.653, 10.619], [7.588, 10.432, 7.892], [5.271, 0.762, 3.871], [8.118, 6.879, 5.707]], "N": [[7.99, 4.487, 0.912], [3.255, 7.72, 1.476], [10.394, 6.103, 7.906], [3.749, 4.026, 4.107], [4.247, 5.047, 1.657], [0.791, 6.912, 5.718], [0.88, 3.278, 3.084], [4.737, 7.246, 8.22], [8.325, 8.778, 1.361], [3.084, 8.97, 9.903], [4.786, 9.985, 8.03], [2.064, 9.877, 1.28], [6.708, 8.687, 3.376], [2.716, 1.328, 4.034], [6.65, 2.758, 8.817], [5.248, 6.689, 3.73], [6.157, 8.953, 10.264], [0.296, 9.72, 5.583], [9.195, 3.832, 3.583], [9.293, 9.077, 6.398], [4.096, 9.615, 3.486], [0.446, 8.507, 8.122], [9.978, 8.042, 3.755], [2.983, 8.326, 6.264], [6.307, 5.257, 10.021], [3.506, 11.202, 6.298], [10.313, 2.131, 5.106], [8.811, 1.186, 9.465], [7.324, 0.102, 2.259], [8.033, 2.275, 6.783], [9.89, 1.457, 2.401], [8.074, 6.343, 2.911], [9.025, 10.447, 3.825], [3.821, 6.353, 10.611], [6.134, 6.94, 1.016], [1.993, 6.58, 8.286]], "O": [[4.966, 3.063, 11.082], [5.651, 1.046, 7.032], [8.993, 4.46, 6.077], [4.458, 4.417, 8.756], [3.428, 2.55, 1.872], [2.368, 3.702, 11.124], [10.408, 6.779, 1.44], [9.299, 3.859, 8.66], [5.474, 9.038, 5.665], [3.665, 1.233, 8.898], [1.088, 7.862, 10.758], [0.118, 3.823, 6.831], [6.425, 4.316, 3.211], [1.75, 8.428, 3.695], [7.793, 1.774, 4.331], [10.31, 10.682, 8.207], [3.624, 5.437, 6.419], [8.129, 6.97, 10.801], [0.12, 0.547, 10.38], [5.623, 3.631, 6.199], [3.255, 2.679, 6.373], [10.85, 1.839, 8.039], [1.239, 1.277, 6.439]], "Si": [[10.411, 0.714, 9.148], [0.464, 6.891, 7.348], [1.702, 8.07, 9.204], [9.98, 9.35, 4.809], [10.78, 9.525, 7.146], [10.601, 2.678, 3.376], [8.615, 0.752, 3.283], [4.044, 3.985, 5.787], [10.028, 4.612, 7.345], [2.435, 8.58, 0.211], [6.385, 2.502, 7.114], [4.824, 5.977, 9.394], [8.02, 4.627, 2.631], [2.485, 2.783, 3.277], [4.106, 9.587, 6.454], [5.169, 8.527, 4.104], [1.44, 8.418, 5.325], [7.201, 5.692, 0.074], [8.768, 2.918, 5.208], [9.302, 7.476, 2.353], [4.753, 8.768, 9.275], [4.32, 0.339, 7.774], [7.783, 9.831, 2.69], [3.329, 6.869, 7.203], [2.832, 9.032, 2.585], [5.626, 3.724, 9.711], [7.155, 8.214, 0.096], [4.89, 4.995, 3.247], [11.235, 2.191, 6.486], [2.63, 1.221, 5.65], [3.685, 3.722, 0.722], [4.312, 6.559, 0.848], [8.383, 2.491, 8.49], [6.596, 7.118, 2.715]]}}, "run_times": ["melt and quench on the learned potential PET-MAD-S 1.6 (with VASP's single points, to correct its pressure), 6 runs (102 atoms): 3,739 to 6,638 s each on 4 vCPUs (AMD EPYC, Intel Xeon).", "r²SCAN+rVV10 relaxation in VASP, 6 runs (102 atoms): 322 to 3,564 s each on 16 vCPUs (AMD EPYC).", "r²SCAN response to a field in VASP, 4 runs (102 atoms): 1,332 to 1,877 s each on 16 vCPUs (AMD EPYC).", "r²SCAN+rVV10 force constants in VASP, 4 runs (102 atoms): 501 to 734 s each on 16 vCPUs (AMD EPYC).", "r²SCAN+rVV10 elastic constants in VASP, 6 runs (102 atoms): 734 to 1,350 s each on 16 vCPUs (AMD EPYC, Intel Xeon).", "HSE06 levels in VASP, 4 runs (102 atoms): 183 to 223 s each on 16 vCPUs (AMD EPYC).", "r²SCAN optical spectrum in VASP, 4 runs (102 atoms): 653 to 937 s each on 16 vCPUs (AMD EPYC)."]}